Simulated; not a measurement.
{"formula": "C20H12N2O8", "space_group": "P-1", "property": "relaxed structure and formation energy", "method": {"name": "r²SCAN+rVV10", "program": "dft", "known_error": "On molecular and organic crystals with hydrogen in our tests, none with a Hubbard U, it put 14 formation energies 0.1 eV per atom below their measured enthalpies, and made volumes 5% too small, on average. Its competing phases and elements may have used any of our builds. Put on one zero, their energies agreed within 0.13 meV per atom in nine of ten, but about one magnetic run in fifty ended in another state."}, "notes": ["The hull is built from a list of measured and predicted phases of these elements, in the same method. Most of those were relaxed by a learned potential and then loosely by DFT, which in a few left the potential's cell as it was.", "The formation energy leaves out zero-point energy, which matters with so much hydrogen, and in our tests those of compounds rich in N–H bonds lay 0.06 to 0.19 eV per atom below their measured enthalpies.", "The cohesive energy is relative to free atoms, and not to free molecules.", "An organic compound can lie far above the hull and still keep, since its bonds change only over high barriers.", "The groups are judged by their atoms' distances, and leave out bonds to metals.", "A label such as C1 counts that element's sites, in the structure's order.", "The formation energy is relative to graphite, H₂ molecules, O₂ molecules and N₂ molecules.", "Our list of phases has no other structure of this formula, so none was compared."], "caution": "Some of these results are doubtful; see the notes after them.", "values": {"formation_energy_eV_per_atom": -0.242, "energy_above_hull_meV_per_atom": 343, "cohesive_energy_eV_per_atom": 5.35, "band_gap_eV": 1.03, "gap_is_direct": true, "least_direct_gap_eV": 1.03, "density_g_per_cm3": 1.65, "volume_Å3_per_atom": 9.76, "magnetic_order": "none", "covalent_groups_of_non_metals_per_formula_unit": {"C12H10N2": 1, "C4HO4": 2}, "dimensions_of_bonding": 0, "is_polar": false, "nearest_neighbours_Å": {"H–O": 1.03, "H–N": 1.06, "C–H": 1.08, "C–C": 1.21, "C–O": 1.22}, "neighbours": {"C1 and C9": "1 H at 1.08 Å and 2 C at 1.37 to 1.41 Å (C–C–C 119°)", "C2, C4, C7 and C8": "1 O at 1.22 to 1.30 Å and 2 C at 1.44 to 1.50 Å", "C3": "2 C at 1.21 and 1.41 Å (176° apart)", "C5 and C10": "1 H at 1.08 Å, 1 N at 1.34 Å and 1 C at 1.37 to 1.38 Å (N–C–C 120°)", "C6": "3 C (1 at 1.40 and 2 at 1.41 Å)", "H1, H2, H4 and H6": "1 C at 1.08 Å", "H3": "1 O at 1.03 Å, facing 1 O at 1.48 Å (O–H···O 163°)", "H5": "1 N at 1.06 Å, facing 1 O at 1.62 Å (N–H···O 159°)", "O1, O2 and O4": "1 C at 1.22 to 1.25 Å", "O3": "1 H at 1.03 Å and 1 C at 1.30 Å", "N": "1 H at 1.06 Å and 2 C at 1.34 Å (C–N–C 123°)"}, "lowest_mixture_of_other_formulas": [{"formula": "NH4HCO3", "space_group": "Pccn", "share_of_atoms": 0.476, "formation_energy_eV_per_atom": -0.965, "structure_is_from": "the Materials Project"}, {"formula": "C", "share_of_atoms": 0.417}, {"formula": "H2O", "space_group": "R-3", "share_of_atoms": 0.071, "formation_energy_eV_per_atom": -1.067, "structure_is_from": "the Materials Project"}, {"formula": "CO2", "space_group": "Pa-3", "share_of_atoms": 0.036, "formation_energy_eV_per_atom": -1.384, "structure_is_from": "the Materials Project"}], "energy_above_that_mixture_meV_per_atom": 343}, "measured": ["Measured at an unlisted temperature: a = 3.795 Å, b = 10.221 Å, c = 12.325 Å, α = 67.65°, β = 82.76° and γ = 81.51° (Zaman et al., Acta Crystallographica C, 2001; COD 2011968). The relaxed volume is 6.0% smaller. In the measured cell, the relaxed fractional coordinates put every atom but H within 0.11 Å of its measured place, and every H within 0.25 Å. A measured place of H is often rough, above all where it was found with X-rays, which hardly see H and put it too near the atom that it is bonded to.", "Measured: volume 10.38 Å³/atom (296 K, diffraction)."], "structure": {"cell": {"a": 3.637, "b": 9.936, "c": 12.37, "alpha": 67.54, "beta": 83.63, "gamma": 84.48}, "sites": [["C", "2i", 0.0184, 0.2378, 0.2673], ["C", "2i", 0.0351, 0.6615, 0.3217], ["C", "2i", 0.0471, 0.025, 0.448], ["C", "2i", 0.1078, 0.7325, 0.1909], ["C", "2i", 0.1129, 0.3028, 0.1491], ["C", "2i", 0.1418, 0.092, 0.3265], ["C", "2i", 0.2762, 0.5383, 0.3192], ["C", "2i", 0.3582, 0.6037, 0.1944], ["C", "2i", 0.3534, 0.0165, 0.2631], ["C", "2i", 0.4365, 0.088, 0.1442], ["H", "2i", 0.0283, 0.4147, 0.0987], ["H", "2i", 0.1494, 0.702, 0.6864], ["H", "2i", 0.2712, 0.3842, 0.4787], ["H", "2i", 0.397, 0.9628, 0.9096], ["H", "2i", 0.3882, 0.2889, 0.0018], ["H", "2i", 0.4568, 0.9045, 0.3067], ["O", "2i", 0.006, 0.8453, 0.1131], ["O", "2i", 0.1554, 0.3013, 0.6031], ["O", "2i", 0.3968, 0.4142, 0.3945], ["O", "2i", 0.4434, 0.4303, 0.8813], ["N", "2i", 0.3168, 0.2277, 0.0914]], "relaxed_in": "r²SCAN+rVV10", "before_relaxation": {"source": "a measured one from the Crystallography Open Database", "space_group": "P-1", "cell": {"a": 3.795, "b": 10.221, "c": 12.325, "alpha": 67.65, "beta": 82.76, "gamma": 81.51}, "sites": [["C", "2i", 0.0259, 0.2366, 0.2706], ["C", "2i", 0.0309, 0.6606, 0.3223], ["C", "2i", 0.0466, 0.025, 0.4495], ["C", "2i", 0.1062, 0.7336, 0.1916], ["C", "2i", 0.1205, 0.3026, 0.1535], ["C", "2i", 0.1475, 0.0947, 0.3266], ["C", "2i", 0.2728, 0.5418, 0.3169], ["C", "2i", 0.3556, 0.6064, 0.1942], ["C", "2i", 0.3644, 0.0222, 0.2626], ["C", "2i", 0.4501, 0.0953, 0.145], ["H", "2i", 0.041, 0.395, 0.113], ["H", "2i", 0.126, 0.714, 0.687], ["H", "2i", 0.263, 0.394, 0.475], ["H", "2i", 0.403, 0.944, 0.902], ["H", "2i", 0.409, 0.293, 0.016], ["H", "2i", 0.458, 0.929, 0.296], ["O", "2i", 0.0077, 0.8454, 0.1153], ["O", "2i", 0.1647, 0.3044, 0.6026], ["O", "2i", 0.3942, 0.4182, 0.3915], ["O", "2i", 0.445, 0.4256, 0.8833], ["N", "2i", 0.3277, 0.2316, 0.0944]]}}, "notes_on_the_results": {"notes": ["DFT reaches this structure both by itself and after a learned potential has taken the relaxation's first steps. No distortion of lower symmetry was looked for, except any that an order of spins or orbitals brings, so the crystal may be unstable against one.", "Its volume ends 6% smaller than in the measured structure from which it began. The calculation leaves out thermal and zero-point expansion.", "The strongest bonds, judged by their lengths, form separate C₁₂H₁₀N₂ and C₄HO₄ groups, and the shortest contact between those is H–O at 1.48 Å. That joins two of one kind of part, and not parts of different kinds. Between atoms other than H it is O–O at 2.48 Å.", "No moments survive from a start with parallel spins.", "The band gap is direct, at the zone-boundary point k = (0.5, 0, 0.5). Here k is in the reciprocal axes of the conventional cell.", "In our tests on crystals of molecules, so narrow a gap in r²SCAN+rVV10 was typically 25 to 40% narrower than HSE06's, which may itself be too narrow."]}, "run_times": {"relaxation_and_ground_state": ["The learned potential PET-MAD, first guess at the structure, which DFT may not use (42 atoms): 30 s on 4 vCPUs (AMD EPYC).", "r²SCAN+rVV10 single point, 2 runs (42 atoms, spin-polarised): 11 s (30 k-points) and 12 s (24 k-points) on 16 vCPUs (AMD EPYC).", "r²SCAN+rVV10 relaxation, 5 runs (42 atoms): from 12 s (48 k-points, 2 steps) to 51 s (48 k-points, 14 steps) on 16 vCPUs (AMD EPYC), summing to 2.2 min.", "r²SCAN+rVV10 single point with band energies, 2 runs (42 atoms, 32 k-points): 10 s (bands at 38 k-points) and 15 s (bands at 106 k-points) on 16 vCPUs (AMD EPYC).", "Together these used 50 vCPU-minutes."]}}